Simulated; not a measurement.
{"series": "A molecule parts over two of the surface's atoms (the proton's relay: none; the surface: hydroxylated tetragonal SrTiO₃(001), SrO-ended, with 3.3 OH that bridge two Sr and 3.3 lattice OH per nm²; the atoms to which its halves are drawn: Ti and OH)", "what_changes": "the etchant", "about": "These values are gathered from the members' own records, and the series may have further members that aren't given here. A pair of members is compared in the methods that have both. The methods disagree on it if two put it in opposite orders, each by more than any stated margin, and it's otherwise too close to tell if one is within that margin. Signs are counted likewise. A percentage is null where the mean size is within the margin. Agreement between methods doesn't show that they're right.", "quantities": [{"quantity": "the reaction energy, in eV", "methods_and_checks": ["Plane-wave PAW DFT on slabs in the DFT code, with no zero-point terms. A learned potential proposed the structures, r²SCAN+rVV10 converged them, and any other method is a single point on those. This sort of step hasn't been checked against measurements. Where 17 saddles from the same search were set against experiments, mostly for small molecules on silicon and metals, r²SCAN+rVV10's energy from the gas was off by 0.38 eV on average (70% of their mean size), and too low in 16. RPBE has no dispersion term, so can put a state that dispersion binds, as it does a large adsorbed molecule, far too high. The methods' agreement is therefore also counted without it."], "members": [{"member": "HBr", "note": "Its value was withheld."}, {"member": "HCl", "note": "Its own record lists a doubt. It's to the lowest product found, which is at another bond or site than the path. The path's own product lies 0.88 eV lower in r²SCAN+rVV10, but is clearly another equation's.", "r²SCAN+rVV10": -0.1, "HSE06-D3(BJ)": -0.21, "rev-vdW-DF2": -0.08, "RPBE": -0.18, "ωB97M-V": -0.15}, {"member": "HF", "note": "Its own record lists a doubt.", "r²SCAN+rVV10": -0.31, "HSE06-D3(BJ)": -0.22, "rev-vdW-DF2": -0.3, "RPBE": -0.55, "ωB97M-V": -0.31}, {"member": "HI", "note": "Its value was withheld."}], "agreement": {"margin": 0.03, "all methods but RPBE": {"on_each_member's_sign": {"agree": 2, "disagree": 0}, "on_each_pair's_order": {"agree": 0, "disagree": 0, "too_close_to_tell": 1}}, "all methods": {"on_each_member's_sign": {"agree": 2, "disagree": 0}, "on_each_pair's_order": {"agree": 0, "disagree": 0, "too_close_to_tell": 1}}, "HSE06-D3(BJ) against r²SCAN+rVV10": {"on_each_member's_sign": {"agree": 2, "disagree": 0}, "on_each_pair's_order": {"agree": 0, "disagree": 0, "too_close_to_tell": 1}, "mean_difference": -0.01, "mean_absolute_difference_as_percent_of_the_mean_size": 48.8, "mean_absolute_difference_in_changes_between_members_as_percent_of_their_mean_size": 95.2}, "rev-vdW-DF2 against r²SCAN+rVV10": {"on_each_member's_sign": {"agree": 2, "disagree": 0}, "on_each_pair's_order": {"agree": 1, "disagree": 0}, "mean_difference": 0.015, "mean_absolute_difference_as_percent_of_the_mean_size": 7.3, "mean_absolute_difference_in_changes_between_members_as_percent_of_their_mean_size": 4.8}, "ωB97M-V against r²SCAN+rVV10": {"on_each_member's_sign": {"agree": 2, "disagree": 0}, "on_each_pair's_order": {"agree": 1, "disagree": 0}, "mean_difference": -0.025, "mean_absolute_difference_as_percent_of_the_mean_size": 12.2, "mean_absolute_difference_in_changes_between_members_as_percent_of_their_mean_size": 23.8}, "RPBE against r²SCAN+rVV10": {"on_each_member's_sign": {"agree": 2, "disagree": 0}, "on_each_pair's_order": {"agree": 1, "disagree": 0}, "mean_difference": -0.16, "mean_absolute_difference_as_percent_of_the_mean_size": 78.0, "mean_absolute_difference_in_changes_between_members_as_percent_of_their_mean_size": 76.2}}}]}